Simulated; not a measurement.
{"formula": "YRu4P12", "space_group": "Im-3", "property": "plasma frequency and Fermi velocity", "method": {"name": "r²SCAN", "program": "The DFT code and BoltzTraP2 26.3.1", "known_error": "In our tests on 28 metals, its plasma frequencies missed the measured ones by 13% in the median and were mostly too high, most of all in the magnets Fe and FeSn, at 1.7 and 2.6 times the measured."}, "notes": ["BoltzTraP2 interpolated the bands from 57 irreducible k-points. The sums over the Fermi surface are at 300 K, without spin–orbit coupling. The plasma frequency is Drude's, unscreened. All electrons are taken to have one mean free path λ, which isn't calculated. Correlations that make electrons heavier are left out."], "structure": {"cell": {"a": 8.052}, "sites": [["Y", "2a", 0, 0, 0], ["Ru", "8c", 0.25, 0.25, 0.25], ["P", "24g", 0, 0.1427, 0.357]], "relaxed_in": "r²SCAN", "starting_structure": "a calculated one from the Materials Cloud three-dimensional crystals database, as copied in the data set Massive Atomic Diversity"}, "values": {"plasma_frequency_eV": 1.61, "rms_fermi_velocity_1e5_m_per_s": 2.32, "resistivity_times_mean_free_path_1e-16_ohm_m2": 51.9}, "ground_state": {"method": "r²SCAN", "program": "dft", "energy_above_hull_meV_per_atom": 50, "magnetic_order": "none"}, "run_times": {"this_property": ["r²SCAN single point with band energies (17 atoms, 6×6×6 k-mesh, bands at 23 k-points): 10 s on 4 vCPUs (AMD EPYC).", "r²SCAN single point with band energies, 2 runs (17 atoms, 6×6×6 k-mesh): 7 s (bands at 57 k-points) and 24 s (bands at 320 k-points) on 16 vCPUs.", "BoltzTraP2, band interpolation and Boltzmann transport, 2 runs (17 atoms, 4 bands): 3 s (23 irreducible k-points) and 3 s (57 irreducible k-points) on 4 vCPUs (AMD EPYC).", "Together these used 9.3 vCPU-minutes."]}}